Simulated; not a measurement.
{"formula": "AgH4Te", "space_group": "C2/m", "property": "one free layer's structure and bands, and the energy to peel it off the crystal", "method": {"name": "r²SCAN+rVV10, with HSE06 for the gap that is marked so", "program": "dft", "known_error": "In our tests its exfoliation energies lay within the wide scatter of measurements for three crystals and 35% under the one measurement for a fourth, the gaps of 11 monolayers were on average a fifth narrower than tunnelling spectra give on a substrate (which itself narrows them), and the ionisation energies of three dichalcogenides were within 0.15 eV of the usual values on a substrate, so that with the narrow gaps their affinities came out 0.4 to 0.6 eV too large, while wide-gap BN's ionisation energy was 1.5 eV too small. Those tests were all without HSE06."}, "notes": ["Energies are for each Å² that the layer has in the crystal.", "Here k is in the reciprocal vectors of the layer's cell.", "The layer's other figures leave out spin–orbit coupling.", "The shortest contact between the crystal's layers is H–H.", "The layer was relaxed with about 14 Å of vacuum between its images, keeping its symmetry, and wasn't tested for distortions or unstable vibrations.", "The space group and the ground state are the bulk crystal's, as are the sizes of the errors in the later notes, though their warnings about the method hold for the layer too.", "The remaining notes are on the crystal's structure and ground state.", "r²SCAN+rVV10 puts Cu's and Ag's filled d levels too high, so such a compound's gap is typically 0.6 to 1.1 eV too narrow, and can close."], "caution": "Some of these results are doubtful; see the notes after them.", "values": {"exfoliation_energy_meV_per_Å2": null, "exfoliation_energy_without_relaxing_the_layer_meV_per_Å2": 10.7, "layer_band_gap_eV": null, "layer_spacing_in_the_crystal_Å": 6.78, "shortest_contact_between_layers_Å": 2.46}, "structure": {"free_layer": {"layer_group_in_its_standard_setting": "c2/m11", "cell": {"a": 4.755, "b": 5.462, "gamma": 115.81}, "columns": ["element", "x", "y", "height_Å"], "atoms": [["Ag", 0.1938, 0.3877, -0.494], ["Ag", 0.8062, 0.6123, 0.494], ["H", 0.1598, 0.3195, -4.512], ["H", 0.1465, 0.293, -3.78], ["H", 0.8235, 0.647, -3.702], ["H", 0.8665, 0.7329, -3.089], ["H", 0.1335, 0.2671, 3.089], ["H", 0.1765, 0.353, 3.702], ["H", 0.8535, 0.707, 3.78], ["H", 0.8402, 0.6805, 4.512], ["Te", 0.5672, 0.1345, -1.234], ["Te", 0.4328, 0.8655, 1.234]], "relaxed_in": "r²SCAN+rVV10"}, "bulk_crystal": {"cell": {"a": 11.56, "b": 4.782, "c": 8.001, "beta": 122.02}, "sites": [["Ag", "4i", 0.1746, 0, 0.4523], ["H", "4i", 0.1129, 0, 0.0189], ["H", "4i", 0.158, 0, 0.129], ["H", "4i", 0.2065, 0, 0.7889], ["H", "4i", 0.2699, 0, 0.8899], ["Te", "4i", 0.473, 0, 0.6493]], "relaxed_in": "r²SCAN+rVV10", "starting_structure": "a calculated one from the Alexandria database"}}, "ground_state": {"method": "r²SCAN+rVV10", "program": "dft", "energy_above_hull_meV_per_atom": 68, "magnetic_order": "none"}, "notes_on_the_results": {"notes": ["The state of the free layer is in doubt, since its cell was still changing at our limit on its steps. So the relaxed layer's figures are unreliable, and none is given as a value. Its structure is given as its runs left it.", "The layer changes its shape when it's freed, with atoms moving by up to 2.4 Å.", "Where the edges lie is less sure than the gap, since other valleys may come close.", "In HSE06, by the DFT code, at the same positions and without spin–orbit coupling, the layer's gap is 1.12 eV, indirect by 0.37 eV. The crystal's gap in HSE06 is 0.80 eV.", "In the DFT code's r²SCAN+rVV10, the layer's gap is 0.55 eV with spin–orbit coupling and 0.57 eV without.", "The remaining notes are on the crystal's structure and ground state.", "The crystal's relaxation began in space group P-1 with 12 atoms in the primitive cell, and ended within 0.03 Å of the higher symmetry of space group C2/m."]}, "run_times": {"this_property": ["r²SCAN+rVV10 single point, 12 runs (12 atoms): from 8 s (49 k-points, cell with vacuum) to 20 s (294 k-points) on 16 vCPUs (Intel Xeon), summing to 2.8 min.", "r²SCAN+rVV10 single point, 2 runs (12 atoms, cell with vacuum): 12 s (49 k-points) and 14 s (24 k-points) on 4 vCPUs (Intel Xeon).", "r²SCAN+rVV10 relaxation in a fixed cell, 14 runs (12 atoms): from 9 s (49 k-points, cell with vacuum, 5 steps) to 53 s (294 k-points, 13 steps) on 16 vCPUs, summing to 5.9 min.", "r²SCAN+rVV10 single point with band energies, 4 runs (12 atoms, 49 k-points, cell with vacuum): from 9 s (bands at 25 k-points) to 18 s (bands at 104 k-points) on 16 vCPUs (Intel Xeon), summing to 53 s.", "HSE06 single point with band energies (12 atoms, 36 k-points, bands at 1 k-point, cell with vacuum): 21 s on 32 vCPUs (Intel Xeon).", "HSE06 single point with band energies (12 atoms, 90 k-points, bands at 5 k-points): 36 s on 16 vCPUs (Intel Xeon).", "HSE06 single point (12 atoms, 90 k-points): 22 s on 16 vCPUs (Intel Xeon).", "r²SCAN+rVV10+SOC single point with band energies (12 atoms, 24 k-points, bands at 12 k-points, cell with vacuum): 16 s on 16 vCPUs (Intel Xeon).", "Together these used 3.1 vCPU-hours."]}}